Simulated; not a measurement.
{"formula": "Au2TiIn", "space_group": "Fm-3m", "property": "Raman spectrum", "method": {"name": "harmonic modes at Γ, from force constants by displacements in r²SCAN", "program": "Our DFT code, with our own scripts for the modes and their symmetries", "known_error": "In our tests on 8 metals, half of 23 measured Raman lines were met within 2.1%, but three were 13 to 15% off."}, "notes": ["The lines' areas aren't calculated.", "The magnetic order has less symmetry than the atoms, and the modes are averaged over its domains, so any splitting that it causes is left out.", "Scattering by magnons is left out.", "The k-points can move a metal's low modes far: in our tests a denser mesh raised one by half in one metal, and made a large imaginary one real in another.", "The values leave out spin–orbit coupling."], "caution": "Some of these results are doubtful; see the notes after them.", "values": {"lines_allowed_by_symmetry": 1, "strongest_line_cm-1": 80, "strongest_line_percent_of_area": null, "strongest_line_efficiency_1e-9_per_cm_per_sr": null, "total_efficiency_1e-9_per_cm_per_sr": null, "lines": [{"frequency_cm-1": 80, "symmetry": "T2g", "kinetic_energy_and_motion": "Au 100%"}], "optical_modes_by_where_symmetry_allows_them": {"Raman": "T2g", "infrared": "2T1u"}}, "structure": {"cell": {"a": 6.613}, "sites": [["Au", "8c", 0.25, 0.25, 0.25], ["Ti", "4a", 0, 0, 0], ["In", "4b", 0.5, 0.5, 0.5]], "relaxed_in": "r²SCAN", "starting_structure": "a measured one from the Crystallography Open Database"}, "ground_state": {"method": "r²SCAN", "program": "our DFT code", "energy_above_hull_meV_per_atom": 79, "magnetic_order": "antiferromagnetic"}, "repeats": [{"of": "the Raman spectrum", "report": ["Where the record gives no value, any figure that this repeat has for it isn't a value either.", "The force constants were calculated again, by displacements in VASP with r²SCAN, on the first calculation's structure, with no atom relaxed again. The highest mode lies at 148 cm⁻¹. The line at 80 cm⁻¹ moves to 80."]}], "notes_on_the_results": {"notes": ["In r²SCAN the crystal has no gap, so any laser would be in resonance.", "Its harmonic spectrum, by frozen waves, has a mode of 15i cm⁻¹ at X, so the crystal may distort at 0 K, and all of this is for the undistorted structure. r²SCAN can invent an imaginary mode in a magnetic metal: in our test it gave a stable ferromagnet (hcp Co) a large one, in two programs.", "The remaining notes are on the crystal's structure and ground state.", "Only some starts reach its moments, and DFT often gives such a metal moments that the real one lacks, so this one's may not be real.", "In its magnetic order, a distortion strains the crystal by up to 1.6%, which is averaged out in the structure that is given."]}, "run_times": {"this_property": ["Our DFT code, r²SCAN finite-difference Γ-point phonons with their ground state (8 atoms, 640 k-points, spin-polarised): 5.4 min on 16 vCPUs (AMD EPYC)."]}}